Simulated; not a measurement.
{"film": "amorphous In–Ga–Zn oxide (In:Ga:Zn = 2:3:1)", "defect": "one F in place of an O", "series": "F atoms in place of O in amorphous In–Ga–Zn oxide (In:Ga:Zn = 2:3:1), from site to site", "method": "Plane-wave PAW DFT in our DFT code, at the one k-point (¼, ¼, ¼) and at the film's own fixed lattice. r²SCAN found the structures, with the middle of a smooth cutoff at 330 eV in the searches and then at 540 eV. HSE06, DD-PBE0 and HISS are single points at those structures, at 510 eV. DD-PBE0 has 1/ε∞ = 0.282 of exact exchange, by the film's calculated ε∞, and HISS is a double range-separated hybrid. An even number of electrons was relaxed without spin, and then tested for a lower magnetic state in r²SCAN, but not in the hybrids. \"HSE06, relaxed\" is no single point, but has each structure converged again in HSE06. At each charge DFT relaxed starting structures about the site. Where a first round of those gave a form of the wanted sort, with an even number of electrons, a learned potential proposed more. The lowest form of that sort was taken, which needn't be the lowest in the cell. Where hops were searched, it then settled, step by step, into any lower minimum that it reaches with its charge kept, either over less than 0.2 eV or, if that minimum is no hop away, by a way no higher than its lowest hop. The film wasn't annealed about it. At +1 it's the ion F⁻ at the chosen O's site, or within 2.5 Å of it. At −1, r²SCAN searched for a form that traps two further electrons on metals, of which one lies within 4.2 Å of that site or of the ion. Where there is none, or the level (+1/−1) lies over the conduction edge, it's a shallow donor as far as this search shows, and any such trap is at most metastable. Its starts had the ion at or beside its site, so that form and level are for an ion that has had no time to diffuse away. Parting into a neutral vacancy and a distant ion is often lower, and is estimated apart, where both were calculated. That adds the vacancy's formation energy to that of the added ion that is its cell's lowest in r²SCAN, with no interaction or barrier. Charge 0 wasn't searched, since all three traps of one electron that we tested gave it to the band in a larger cell. A formation energy has the Fermi level at the same method's conduction edge, counts F from ½F₂ and O from ½O₂ at rest, and has Kumagai and Oba's correction for a charge's images. A level (q/q′) is the Fermi level at which those charges' lowest forms tie. Unless they say otherwise, levels are counted from the same method's conduction edge in the perfect cell, with its atoms at rest, so a positive one is in the band. The valence edge is that cell's highest filled level, and a level under it means that the holes would rather be in the band. Two charges' forms may lie at different places, and what is calculated from both then includes the energy of that move. The edges are from a 2×2×2 mesh through Γ. Electrons that spread over more than a quarter of the atoms are the band's, and give no value. Atoms' charges and spins, lengths and harmonic wavenumbers are r²SCAN's, the last with all but the defect's own atoms held. A free energy adds the ideal gases, those atoms' modes and an O₂'s spin states, less the chosen O's three modes for each O of the film that those atoms include or replace, and no other change in the film's vibrations or edges. To see whether the glass itself had relaxed, each of r²SCAN's forms was undone and relaxed, which can miss a gain. A form one hop away wasn't, and may include one. It's the end of a hop that was recorded, and others may end lower. In, Ga and Zn count as bonded to O, F or N within 2.65, 2.35 and 2.5 Å, and to Cl within 0.35 more. Two anions are bonded within 2.1 Å, or 2.3 with Cl. A metal's count of O leaves out an added O₂. Its bond to O is broken or made if it passes that length by 0.15 Å on both sides. Coordinates are in Å from the middle of the defect's anions, or from the O that has most of a lone hole, as are a form's distances to the chosen site and to other forms. The film's change leaves out any atom that is added or taken out, with its bonds.", "film's_making": "The film is modelled by 8 cubic, periodic and stoichiometric cells of 174 atoms, with no surface and no hydrogen of their own. A learned potential cooled each from a melt, at 10 K/ps from 1,900 to 700 K, at no pressure. r²SCAN relaxed the cells to zero pressure, though a cube keeps a shear stress of about 1 GPa, and aged them: it put a vacancy (neutral, and +2) or a proton at each O, or a hydride beside each metal atom, relaxed, undid that and relaxed again, and kept any form that was over 0.04 eV lower with no O–O or metal–metal bond. A wider search can still find lower ones. A sputtered or ALD film isn't made so, and its structure may differ.", "known_errors": "At 30 sites of ten such defects in three compositions, r²SCAN's search was repeated with up to twice the starts and other random shakes. Of their 55 forms, 51 kept their energy within 0.05 eV. The other four differed by 0.3 to 0.5 eV (20 to 35% of r²SCAN's mean gap), two each way, so a search can miss a lower form. The two that fell were among the five traps beside F or Cl, so the level (+1/−1) may well be too high, there by 0.15 eV. In cells four times as large, relaxed again in r²SCAN at the lower cutoff and with no new search, 55 formation energies moved by 0.13 eV, and 39 levels by 0.12 (root mean squares; both about 9% of that gap). Those of charged added O, of two holes and of two trapped electrons moved by up to 0.5. At the same structures, 16 r²SCAN levels differed in VASP by 0.04 eV, and 47 formation energies by 0.08 (root mean squares; 3 and 6% of that gap). From each method's conduction edge, 27 two-electron levels of added O, and of N, F or Cl in an O's place, lay on average 0.60 eV higher in r²SCAN than in the RPA with G₀W₀'s edge, and 0.42 higher in HSE06 (20 and 14% of G₀W₀'s gap). DD-PBE0's and HISS's differed from the RPA's by 2 and 4% of it (root mean squares).", "lab_check": "No energy or level of this defect in an amorphous film was compared with a measurement, so those and their trends with composition are unchecked. In crystals, the enthalpies of making ZnF₂ and GaF₃ from their metals' oxides and F₂, with O₂ given off, were compared with measured ones, at 298 K and with r²SCAN's harmonic modes. HSE06's were 2.5% off (0.05 eV for each F; a root mean square), within our bar of 0.2 eV, r²SCAN's and DD-PBE0's 3%, and HISS's 6%. In crystalline In₂O₃ and ZnO, r²SCAN's search found no form that traps further electrons. That agrees with measured films of In₂O₃ and (Mg,Zn)O, in which F is a shallow donor, though most of their F gives no carrier. HSE06's gap of amorphous InGaZnO₄ is 21% under measured ones, and DD-PBE0's and HISS's are 8 to 9% over.", "cell": {"atoms": "In24 Ga36 Zn12 O102", "side_Å": 13.03, "film's_density_g/cm³": 5.81}, "site": "cell 1, site 82 (In2GaZn), an O that was chosen at random, apart from its cell's others", "that_O_in_the_perfect_film": {"its_metals_(and_how_many_O_each_has)": "Ga at 1.86 Å (4 O), Zn at 2.05 Å (4 O), In at 2.10 Å (6 O), In at 2.30 Å (6 O)", "Bader_charge_e": -1.3, "electron's_potential_energy_over_the_mean_at_O_eV": 0.0}, "cell's_gap_eV": {"r²SCAN": 1.36, "HSE06": 2.52, "DD-PBE0": 3.54, "HISS": 3.45, "HSE06, relaxed": 2.57}, "calculated_static_permittivity_in_the_correction": 12.9, "charges": [{"charge": "+1", "starting_structures": "26", "it_is": "a fluoride ion", "its_anions": [{"atom": "F", "its_metals_(and_how_many_O_each_has)": "Ga at 1.89 Å (3 O), In at 2.23 Å (5 O), In at 2.40 Å (5 O)", "Bader_charge_e": -0.8}], "from_the_chosen_site_Å": 0.43, "film's_change": {"furthest_move": "Zn by 2.48 Å", "move_over_0.5_Å": "1 Zn", "bonds_broken": "3 Zn–O", "bonds_made": "3 Zn–O"}, "its_own_atoms'_wavenumbers_cm⁻¹": [497, 294, 193], "formation_energy_eV": {"r²SCAN": -1.09, "HSE06": -0.89, "DD-PBE0": -0.47, "HISS": -0.55, "HSE06, relaxed": -0.86}, "of_which_the_images'_correction_in_r²SCAN_eV": 0.09, "to_add_for_a_free_energy_eV": {"against": "1 bar of F₂ and 0.2 bar of O₂", "400 °C": -0.11}}, {"charge": "−1", "starting_structures": "43, of which 31 shared their charge with a band, or had no bond to hold it", "it_is": "a fluoride ion, with two electrons trapped near it", "its_anions": [{"atom": "F", "its_metals_(and_how_many_O_each_has)": "Ga at 1.90 Å (3 O), Zn at 2.20 Å (3 O), In at 2.22 Å (5 O)", "Bader_charge_e": -0.8}], "trapped_electrons": {"of_the_highest_filled_level": "In with 4 O has 28% (and gains 0.82 e), Ga with 5 O has 13% (and gains 0.30 e)", "closest_of_those_metals": "In–Ga at 3.05 Å, against 3.67 in the perfect film"}, "from_the_chosen_site_Å": 1.15, "film's_change": {"furthest_move": "O by 2.00 Å", "move_over_0.5_Å": "6 O and 1 In", "bonds_broken": "2 In–O and 1 Ga–O", "bonds_made": "2 In–O and 2 Ga–O"}, "atoms_within_3.5_Å_xyz": "F 0.00 0.00 0.00; Ga 1.38 1.29 0.23; Zn 1.22 -0.87 -1.61; In -2.13 0.17 -0.61; O 1.66 1.04 -1.62; O -2.06 0.61 1.49; O -1.55 -1.88 -1.12; O 2.67 0.19 0.83; In -0.43 -0.32 2.87; O 1.83 -2.39 -0.56; O -1.04 -2.27 1.82; O -1.53 0.60 -2.62; O 0.91 2.82 1.03; O -1.46 2.73 -0.88; In 0.76 -3.12 1.23", "its_own_atoms'_wavenumbers_cm⁻¹": [470, 265, 221], "trapped_electrons'_Kohn–Sham_level_from_the_conduction_edge_eV": {"r²SCAN": -0.55, "HSE06": -1.12, "DD-PBE0": -2.0, "HISS": -1.62, "HSE06, relaxed": -1.21}, "formation_energy_eV": {"r²SCAN": 1.62, "HSE06": 1.58, "DD-PBE0": 1.22, "HISS": 1.6, "HSE06, relaxed": 1.53}, "of_which_the_images'_correction_in_r²SCAN_eV": 0.07, "to_add_for_a_free_energy_eV": {"against": "1 bar of F₂ and 0.2 bar of O₂"}}], "between_the_charges'_forms_in_r²SCAN_Å": {"+1 and −1": 1.3}, "levels_from_the_conduction_edge_eV": {"(+1/−1)": {"r²SCAN": 1.36, "HSE06": 1.24, "DD-PBE0": 0.84, "HISS": 1.08, "HSE06, relaxed": 1.19}}, "stablest_of_these_charges_at_the_conduction_edge,_before_any_hop": {"r²SCAN": "+1", "HSE06": "+1", "DD-PBE0": "+1", "HISS": "+1", "HSE06, relaxed": "+1"}, "those_methods_agree_on_it": true, "formation_energy_of_this_site's_bare_vacancy,_before_any_settling_elsewhere,_by_charge_eV": {"+2": {"r²SCAN": 2.33, "HSE06": 2.6, "DD-PBE0": 3.54, "HISS": 3.73, "HSE06, relaxed": 2.62}, "0": {"r²SCAN": 3.43, "HSE06": 3.26, "DD-PBE0": 3.36, "HISS": 3.81, "HSE06, relaxed": 3.25}}, "energy_of_filling_it_from_½F₂,_with_electrons_at_the_conduction_edge_eV": {"from charge 0 to +1": {"r²SCAN": -4.52, "HSE06": -4.16, "DD-PBE0": -3.83, "HISS": -4.36, "HSE06, relaxed": -4.1}, "from charge +2 to +1": {"r²SCAN": -3.43, "HSE06": -3.5, "DD-PBE0": -4.01, "HISS": -4.29, "HSE06, relaxed": -3.48}}, "if_it_parts_into_that_vacancy_and_a_distant_ion": {"added_ions_compared_in_this_cell": 2, "formation_energy_of_the_lowest_at_−1_eV": {"r²SCAN": -3.29, "DD-PBE0": -3.6, "HISS": -3.68, "HSE06, relaxed": -3.18}, "its_sum_with_the_neutral_vacancy's_eV": {"r²SCAN": 0.13, "DD-PBE0": -0.24, "HISS": 0.13, "HSE06, relaxed": 0.07}, "that_sum_over_the_searched_form_at_−1_eV": {"r²SCAN": -1.48, "DD-PBE0": -1.45, "HISS": -1.47, "HSE06, relaxed": -1.46}, "level_(+1/−1)_with_that_sum,_from_the_conduction_edge_eV": {"r²SCAN": 0.61, "HSE06": 0.51, "DD-PBE0": 0.12, "HISS": 0.34, "HSE06, relaxed": 0.46}}, "notes": ["At charge +1, this is the form into which it settled while its hops were searched, 0.16 eV under the first search's lowest in r²SCAN. ", "In r²SCAN, HSE06, DD-PBE0, HISS and relaxed HSE06 it's a shallow donor here, unless the ion can leave its site behind, and this form at −1 is at most metastable."], "note_on_the_runs": "A run of rough relaxations has up to four, with the time of all and the steps of the longest.", "run_times": ["rough r²SCAN relaxations of a search, in our DFT code, 30 runs (174 atoms): 120 to 2,295 s each on 4 vCPUs (AMD EPYC, AMD EPYC 9755, Intel Xeon).", "relaxations with a learned potential, and not DFT (174 atoms): 6 s on one shared H100.", "r²SCAN relaxation and single point, in our DFT code, 4 runs (174 atoms): 220 to 392 s each on 8 vCPUs (AMD EPYC, AMD EPYC 9755, Intel Xeon).", "single points in HSE06, DD-PBE0, HISS, with the search for lower states, in our DFT code, 3 runs (174 atoms): 42 to 45 s each on one H100.", "HSE06 relaxation and single point, in our DFT code, 3 runs (174 atoms): 23 to 33 s each on one H100.", "r²SCAN force constants by finite differences, in our DFT code, 4 runs (174 atoms): 170 to 616 s each on 8 vCPUs (AMD EPYC, AMD EPYC 9755, Intel Xeon).", "the molecule F₂ in each method, with its modes, in our DFT code (2 atoms): 118 s on 8 vCPUs (AMD EPYC).", "the molecule O₂ in each method, in our DFT code (2 atoms): 42 s on one H200.", "rough r²SCAN relaxations of a search, in our DFT code (174 atoms): 13 s on one H200.", "r²SCAN relaxation and single point, in our DFT code (174 atoms): 17 s on one H200.", "single points in HSE06, DD-PBE0, HISS, with the search for lower states, in our DFT code (174 atoms): 57 s on one H200.", "HSE06 relaxation and single point, in our DFT code (174 atoms): 25 s on one H200.", "single points in r²SCAN, HSE06, DD-PBE0, HISS, with the search for lower states, in our DFT code (174 atoms): 138 s on one H200.", "single points in HSE06, with the search for lower states, in our DFT code (174 atoms): 40 s on one H200."]}